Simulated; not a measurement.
{"formula": "NdBi2O4I", "space_group": "P4/mmm", "property": "Seebeck coefficient against doping and temperature", "of": {"carriers": "electrons"}, "method": {"name": "Boltzmann equation at a constant relaxation time, on HSE06's bands without spin–orbit coupling, as our own script fitted them to its levels and r²SCAN's", "program": "Our DFT code and BoltzTraP2 26.3.1", "known_error": "In our only tests with gaps over 1 eV in r²SCAN, on three oxides and TiCoSb, whose gaps reach 2.2 eV, it fell short of all 14 measured coefficients, typically by a third. Those tests were with spin–orbit coupling."}, "notes": ["BoltzTraP2 interpolated the bands from 252 k-points that symmetry leaves distinct, and misses further points near the edges by about 1 meV.", "Each mass is that of one parabolic band with as many electrons and the same conductivity or Seebeck coefficient.", "The values without an axis are for grains of all orientations side by side.", "While one sign of carrier conducts, the coefficient depends on how the relaxation time changes with energy, and not on its length. The second set of values has scattering in proportion to the density of states, which in doped crystals missed measurements by more, nearly always falling short, and sometimes had the wrong sign.", "The highest power factor is sought among the dopings of 10¹⁷ to 10²¹ per cm³ that give the coefficient the carriers' own sign, and leave the Fermi level within 0.5 eV of the gap.", "Doping only moves the Fermi level in the static crystal's bands, which is crude at 10²¹ per cm³. Phonon drag and polarons are left out, and whether the crystal can be so doped or so heated isn't calculated.", "The remaining notes are on the crystal's structure and ground state.", "Nd is calculated as trivalent, with its 4f electrons held in the core, so their moment and levels are left out. Its PAW file is pslibrary's, regenerated with an added f projector that was set by agreement with VASP.", "The gap in r²SCAN is typically 20 to 30% too narrow, by our tests.", "With spin–orbit coupling a gap in r²SCAN is usually too narrow, so it needn't be nearer the real one than the gap without.", "The ground state's values with spin–orbit coupling are our DFT code's without it, plus the changes that VASP finds in r²SCAN, since our DFT code can't add it with our PAW files that hold 4f electrons in the core."], "caution": "Some of these results are doubtful; see the notes after them.", "structure": {"cell": {"a": 3.978, "c": 9.744}, "sites": [["Nd", "1a", 0, 0, 0], ["Bi", "2h", 0.5, 0.5, 0.2587], ["O", "4i", 0, 0.5, 0.1499], ["I", "1b", 0, 0, 0.5]], "relaxed_in": "r²SCAN", "starting_structure": "a measured one from the Crystallography Open Database"}, "values": {"net_doping_per_cm3": [1e+18, 1e+19, 1e+20, 1e+21], "seebeck_coefficient_microvolt_per_K": {"300 K": [-321, -142, -39, null], "600 K": [-412, -221, -77, null], "900 K": [-467, -273, -109, null]}, "seebeck_coefficient_with_scattering_by_density_of_states_microvolt_per_K": {"300 K": [-271, -103, -17, null], "600 K": [-359, -172, -39, null], "900 K": [-411, -218, -65, null]}, "seebeck_coefficient_by_axis_microvolt_per_K": {"a": {"300 K": [-321, -142, -40, null], "600 K": [-413, -222, -79, null], "900 K": [-469, -275, -112, null]}, "c": {"300 K": [-320, -140, -33, null], "600 K": [-407, -216, -61, null], "900 K": [-455, -260, -86, null]}}, "conductivity_over_relaxation_time_1e18_per_ohm_m_s": {"300 K": [0.12, 1.2, 10, null], "600 K": [0.11, 1.1, 9.8, null], "900 K": [0.11, 1.1, 9.5, null]}, "conductivity_over_relaxation_time_by_axis_1e18_per_ohm_m_s": {"a": {"300 K": [0.15, 1.5, 13, null], "600 K": [0.14, 1.4, 13, null], "900 K": [0.14, 1.4, 13, null]}, "c": {"300 K": [0.051, 0.49, 4.0, null], "600 K": [0.047, 0.46, 3.7, null], "900 K": [0.043, 0.42, 3.4, null]}}, "fermi_level_above_the_conduction_band_bottom_eV": {"300 K": [-0.03, 0.05, 0.27, null], "600 K": [-0.12, 0.02, 0.26, null], "900 K": [-0.23, -0.04, 0.25, null]}, "conductivity_mass_in_electron_masses": {"300 K": [0.24, 0.24, 0.28, null], "600 K": [0.25, 0.26, 0.29, null], "900 K": [0.26, 0.27, 0.3, null]}, "seebeck_mass_in_electron_masses": {"300 K": [0.26, 0.26, 0.28, null], "600 K": [0.27, 0.27, 0.29, null], "900 K": [0.27, 0.27, 0.29, null]}, "highest_power_factor_over_relaxation_time_1e10_W_per_m_K2_s": {"300 K": 2.3, "600 K": 6.5, "900 K": 12}, "doping_at_that_power_factor_per_cm3": {"300 K": 1e+19, "600 K": 3e+19, "900 K": 6e+19}, "seebeck_coefficient_at_that_power_factor_microvolt_per_K": {"300 K": -134, "600 K": -133, "900 K": -137}}, "ground_state": {"method": "r²SCAN", "program": "our DFT code", "energy_above_hull_meV_per_atom": 0, "magnetic_order_without_4f_moments": "none"}, "notes_on_the_results": {"notes": ["The bands are r²SCAN's, corrected by a fit to HSE06's own levels at 58 k-points. Near the edges the fit misses a point that is left out of it by about 2 meV, on average.", "The bands have a gap of 2.05 eV, against a gap of 1.64 eV in r²SCAN. The 4f electrons of Nd are held in the core. That leaves out their moments, which would scatter the carriers, and their levels, which may lie in the gap and trap them.", "Within 0.3 eV of their bottom, the conduction bands have minima at Γ (one valley).", "These bands leave out spin–orbit coupling, which our DFT code can't give with the PAW files that we made to hold 4f in the core. It would change the coefficient wherever it splits or moves a band's edge. In VASP's r²SCAN, the bands have a gap of 1.29 eV with it, and a gap of 1.63 eV without.", "A null Seebeck coefficient at one doping is where the Fermi level would lie over 0.5 eV beyond the gap, which wasn't calculated.", "The remaining notes are on the crystal's structure and ground state.", "The ground state's band edges weren't searched for again with spin–orbit coupling, so its gap with that may be too wide."]}, "run_times": {"this_property": ["Our DFT code, r²SCAN single point with band energies, 7 runs (8 atoms, 64 k-points): from 4 s (bands at 6 k-points) to 12 s (bands at 122 k-points) on 4 vCPUs, summing to 51 s.", "Gaussian-process model of a hybrid's correction to the bands, 3 runs: 1 to 2 s each on 4 vCPUs (Intel Xeon), summing to 4 s.", "Our DFT code, HSE06 single point with band energies, 2 runs (8 atoms, 36 k-points, light settings): 85 s (bands at 20 k-points) and 2.1 min (bands at 28 k-points) on 16 vCPUs (AMD EPYC).", "BoltzTraP2, band interpolation and Boltzmann transport (8 atoms, 4 bands, 252 irreducible k-points): 11 s on 4 vCPUs (Intel Xeon).", "BoltzTraP2, band interpolation and search for valleys (8 atoms, 4 bands, 252 irreducible k-points): 9 s on 4 vCPUs (Intel Xeon).", "Together these used 62 vCPU-minutes."]}}